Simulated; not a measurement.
{"formula": "In2GaSn3", "space_group": "C2/m", "property": "optical response and colour of a metal", "method": {"name": "r²SCAN", "program": "dft", "known_error": "In our tests on 21 metals, its reflectance near 633 nm missed the measured one by 4 percentage points in the median, but by 19 to 28 in copper, TiN and AuAl₂, and in an earlier test by 38 in VN."}, "notes": ["The spectrum is that of independent particles, without local fields or spin–orbit coupling. The free electrons' damping isn't calculated, but taken as 0.1 eV. The transitions between bands are smeared by 0.1 eV, and their lifetimes, which would smooth peaks and dips, are left out.", "A reflectance is a flat surface's at normal incidence, and the colour is that of its mirror reflection in daylight. They and ε are means over polarisations. The film is free-standing and has that mean ε, and the sunlight is AM1.5G. The sphere is far smaller than the wavelength, and a value for a range is a mean over photon energy.", "The lowest plasmon is taken as the first energy at which ε₁ rises through zero with an ε₂ under 2, or under 5 if that zero is sharp. The strongest peak of energy loss can lie far higher. Over 8 eV ε₁ often grazes zero, so the plasmon can be many eV wide, and another zero could have counted. Its energy hasn't been tested against measurement.", "The remaining notes are on the crystal's structure and ground state.", "r²SCAN puts grey tin, the reference for Sn, about 0.1 eV per atom too far below white tin, the metal (against the real difference in Mehl et al., arXiv:2010.07168). So a metal's formation energy can be about 0.1 eV too high for each Sn atom, as our fit to measured intermetallics also finds, with a wide scatter. That changes its energy above the hull only where elemental Sn is a competing phase."], "values": {"unscreened_plasma_energy_of_free_electrons_eV": 7.18, "least_unscreened_plasma_energy_over_polarisations_eV": 7.06, "polarisation_of_plasmon_and_onset": "none, as they are those of the mean ε", "lowest_plasmon_eV": 12.72, "interband_onset_eV": null, "reflectance_percent": {"450 nm": 90, "550 nm": 90, "633 nm": 90, "650 nm": 90}, "permittivity_at_633_nm": {"ε1": -41, "ε2": 16}, "interband_ε2": {"0.5 eV": 180, "0.75 eV": 74, "1 eV": 52, "1.25 eV": 60, "1.5 eV": 39, "2 eV": 14, "3 eV": 3.8, "5 eV": 3.4}, "plasmonic_quality_−ε1/ε2_at_633_nm": 2.6, "colour_CIELAB": {"L*": 96, "a*": 0, "b*": 0, "C*": 0}, "sunlight_absorbed_by_an_opaque_piece_percent": 11, "daylight_through_a_10_nm_film_percent": 16, "width_of_hyperbolic_range_eV": 0.0, "absorption_of_a_small_sphere_in_water_um2_per_um3": {"400 to 700 nm": 4.0, "700 to 1350 nm": 1.2}, "mean_interband_ε2_from_800_to_2500_nm": 69}, "structure": {"cell": {"a": 7.278, "b": 12.527, "c": 7.398, "beta": 108.94}, "sites": [["In", "2a", 0, 0, 0], ["In", "2d", 0, 0.5, 0.5], ["In", "4g", 0, 0.3436, 0], ["Ga", "4h", 0, 0.1699, 0.5], ["Sn", "4i", 0.2202, 0, 0.7206], ["Sn", "8j", 0.2465, 0.1762, 0.2693]], "relaxed_in": "r²SCAN", "starting_structure": "a calculated one from the Alexandria database"}, "ground_state": {"method": "r²SCAN", "program": "dft", "energy_above_hull_meV_per_atom": 110, "magnetic_order": "none"}, "notes_on_the_results": {"notes": ["The free electrons' plasma energy is 7.18 eV (7.3 at 19° from a, 7.2 along b and 7.1 at 38° from c). With the transitions between bands, the lowest plasmon lies at 12.72 eV, where the mean ε₁ rises through zero and ε₂, with the free electrons' part, is 0.22.", "Up to 8 eV, the mean ε₂ of the transitions between bands has a local peak of 3.5 at 5.1 eV. It is already over 1 at 0.3 eV, the lowest energy that is looked at, so no onset is given. A clear window, in which it stays under 1 just above the plasmon, is looked for only where the plasmon lies under 5 eV.", "The absorption of a small sphere of it in water has no strong, clear peak between 0.5 and 5 eV, but rises to 151 μm² per μm³ by 5 eV. The sphere's plasmon needs ε₁ near −3.5 and a small ε₂."]}, "run_times": {"this_property": ["r²SCAN single point with independent-particle optics (12 atoms, 192 k-points, 172 bands, k·p interpolation between the k-points): 2.2 min on 16 vCPUs (Intel Xeon)."]}}